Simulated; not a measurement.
{"formula": "Ba3Co4Ge4", "space_group": "I-43m", "property": "Bader charges", "method": {"name": "r²SCAN, with Bader's analysis of the density", "program": "our DFT code", "known_error": "In our tests on over 100 crystals, our DFT code's and VASP's mean charges of an element differed by 0.01 e in the median, and by about 0.3 e at most, in perchlorates, where our DFT code's match a calculation with all the electrons."}, "notes": ["A Bader charge is not an oxidation state: in a salt it's usually smaller, and in an alloy it also counts how the atoms share the space.", "Our own script averages the atoms' charges, and gives any maximum of the density on a bond between two like atoms of a non-metal or metalloid to those atoms.", "Electrons between the atoms, as in an electride, count as an atom's unless the density has a maximum there.", "The remaining notes are on the crystal's structure and ground state.", "r²SCAN puts the magnetic metals Cr, Fe and Co too low in energy beside many of their compounds, so one that has been made can seem unstable, most of all where that element is among its competing phases.", "r²SCAN can give a metal moments that are too large, or that the real one lacks, and can choose the wrong order."], "caution": "The crystal's structure or ground state is in some doubt; see the notes after the results.", "structure": {"cell": {"a": 7.764}, "sites": [["Ba", "6b", 0, 0.5, 0.5], ["Co", "8c", 0.1178, 0.1178, 0.1178], ["Ge", "8c", 0.3143, 0.3143, 0.3143]], "relaxed_in": "r²SCAN", "starting_structure": "a calculated one from the Alexandria database"}, "values": {"mean_charges_e": {"Ba": 1.16, "Co": -0.13, "Ge": -0.74}, "mean_basin_volumes_Å3": {"Ba": 25.4, "Co": 14.8, "Ge": 24.7}}, "ground_state": {"method": "r²SCAN", "program": "our DFT code", "energy_above_hull_meV_per_atom": 222, "magnetic_order": "ferrimagnetic", "kind_of_order_is_decided_in_this_method": false}, "notes_on_the_results": {"notes": ["The remaining notes are on the crystal's structure and ground state.", "The magnetic order is undecided, since the lowest states are too close to rank with confidence.", "In its magnetic order, a distortion shifts atoms by up to 0.10 Å, which is averaged out in the structure that is given."]}, "run_times": {"this_property": ["Our DFT code, r²SCAN single point with Bader charges (11 atoms, 8×8×8 k-mesh, spin-polarised): 93 s on 16 vCPUs (Intel Xeon)."]}}